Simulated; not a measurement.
{"material": "amorphous SiO₂/largely crystalline HfO₂ with an oxide layer of 75% Rb and 25% Ge", "family": "dipole layers between amorphous silica and largely crystalline hafnia", "design": {"dopant": "Rb", "codopant": "Ge", "share": 25}, "added_cations_1e14_per_cm2": {"Ge": 1.81, "Rb": 5.44}, "method": "Learned potentials made this structure. NEP89 quenched the two films, and PET-MAD relaxed them, and then, with every mass set to 25 u, melted the middle of the stack at 5000 K, held it at 3200 K for 4.5 ps, cooled it to 1400 K in 9 ps and then to 100 K, and relaxed it. r²SCAN at 500 eV (PAW, Γ point, dipole correction) then relaxed it for up to 12 steps, towards 0.12 eV/Å. Atoms tagged 0 stayed where the potentials put them, and those tagged 2 moved as one body. The undoped stacks' and crystalline oxides' values were calculated beforehand in the DFT code, with the same PAW files. A threshold shift is the vacuum step of a blank, which is the same stack with a layer of HfO₂, less this stack's.", "check_against_measurements": "This method missed its check: for six elements, differences between mean shifts were 0.32 V off, where 0.25 was allowed and predicting no change gives 0.44. That supports a large change's direction, and not its size. The other quantities are unchecked. No measured shift was compared for Ge. No measured shift was compared for Rb.", "limits": "There is no silicon channel, gate metal or fixed charge, and the layer was put at the interface by hand. The potentials have no explicit long-range electrostatics. PET-MAD's energies favour large dipoles more than r²SCAN's do, so it probably exaggerates differences between layers. The slab's free faces can set its gap. The melt's height is fixed by an assumed volume for each oxide, which the added thickness mostly repeats.", "note": "This is one small glass. Its step scatters from glass to glass by 0.6 to 1.2 V, depending on the layer, so only the mean of many is a prediction. A state's shares are as the DFT code divides it among the atoms, and another division would give other shares.", "zero_of_the_shifts": "The blank only adds HfO₂ to HfO₂, which should shift nothing, yet its vacuum step lies 0.26 ± 0.05 V from that of the stack with no layer, for an unknown cause. So the zero of these shifts is unsure by about that much, and those from the blank were mostly more negative than the measured ones.", "threshold_shift_of_all_cells_V": {"mean": -1.638, "standard_error": 0.102, "cells": 123, "mean_from_the_stack_with_no_layer": -1.373}, "r2SCAN": {"vacuum_step_hafnia_less_silica_eV": -1.586, "slab_gap_eV": 2.875, "highest_filled_state_shares": {"O": 0.94, "Si": 0.06, "Hf": 0.0, "Rb": 0.0, "Ge": 0.0}, "lowest_empty_state_shares": {"O": 0.59, "Si": 0.02, "Hf": 0.15, "Rb": 0.12, "Ge": 0.12}, "threshold_shift_V": -0.037, "largest_force_left_eV_per_angstrom": 0.078, "dopants": {"Ge": {"effective_coordination_number": 3.83, "oxygen_bond_angstrom": 1.763, "share_of_its_oxygens_on_Si": 0.25, "share_of_its_oxygens_on_Hf": 0.62}, "Rb": {"effective_coordination_number": 6.22, "oxygen_bond_angstrom": 2.971, "share_of_its_oxygens_on_Si": 0.63, "share_of_its_oxygens_on_Hf": 0.37}}, "Si_O_Si_bridges": 45, "oxygens_on_one_Si": 6, "O_O_bonds": 0}, "structure_from_the_learned_potentials": {"cell_angstrom": [10.5, 10.5, 29.0], "elements": "O Si O Si O O O Si Si Si Si O O O O O O O Si O O O O O O O O Si Si O O O Si Si Si Si O O O O O Si O Si Si O O Si O O O Si Si Si O O Si O O O O O O O O O O Si Si O O Si O O O O Hf O Hf O Hf O O O O O O O Hf O O O O Hf O Hf Hf Hf Hf Hf O O O O O O O O Hf Hf O O O O O O O O Hf Hf O O Hf O Hf O O Hf O Hf O Hf O O Hf O Hf O Hf Hf O Hf O O O Rb O Rb Rb O O Rb O Ge Rb O O Rb Ge", "tags": "111000110111011110001100110111010010110011110001111000000001000001000001122112111111121221121221221122221211112111222112122222222112112122121122111111111111111", "positions_angstrom": [[8.166, 4.67, 11.873], [2.978, 1.508, 11.636], [6.475, 2.363, 9.852], [8.991, 2.382, 6.214], [5.299, 9.043, 7.113], [9.316, 6.219, 5.128], [2.16, 0.912, 12.96], [8.708, 0.644, 11.441], [4.609, 7.704, 7.696], [1.953, 4.501, 11.291], [6.034, 2.089, 11.399], [1.529, 9.448, 8.516], [9.418, 9.768, 7.475], [10.016, 1.324, 12.143], [6.919, 5.552, 9.422], [2.656, 5.724, 11.985], [4.329, 5.103, 9.476], [3.86, 3.095, 8.001], [1.38, 1.75, 6.573], [6.755, 5.609, 5.12], [2.649, 3.073, 11.671], [4.909, 7.529, 9.34], [10.026, 8.776, 5.127], [5.055, 3.831, 5.861], [5.859, 3.482, 12.187], [8.687, 1.003, 9.858], [8.08, 2.36, 7.568], [5.504, 6.082, 9.962], [9.49, 5.405, 11.308], [9.389, 6.931, 11.868], [10.437, 7.407, 7.326], [7.281, 1.221, 12.064], [5.292, 5.45, 5.794], [2.692, 6.386, 6.145], [2.29, 0.236, 8.887], [8.342, 5.941, 8.754], [5.79, 6.05, 11.601], [9.536, 5.44, 9.681], [0.071, 2.704, 6.486], [8.96, 0.892, 5.509], [1.939, 4.4, 9.626], [0.664, 1.496, 13.271], [0.333, 4.616, 11.687], [9.964, 8.459, 11.494], [9.948, 10.167, 5.977], [8.339, 5.241, 7.313], [8.464, 3.611, 5.295], [7.508, 1.539, 8.856], [8.762, 9.57, 11.817], [0.802, 8.646, 12.288], [4.616, 1.288, 11.664], [4.161, 2.634, 6.479], [5.199, 0.071, 7.628], [8.218, 5.172, 5.694], [0.951, 0.298, 5.975], [2.693, 2.35, 5.807], [10.4, 7.28, 5.695], [2.547, 5.174, 7.238], [3.906, 0.121, 8.606], [10.08, 8.529, 9.866], [8.208, 7.57, 8.594], [5.4, 6.366, 7.161], [3.919, 6.022, 5.111], [6.625, 0.3, 8.336], [1.715, 1.569, 8.136], [2.31, 0.671, 10.469], [4.995, 1.237, 6.502], [9.597, 8.398, 8.325], [3.162, 4.442, 8.566], [3.12, 7.67, 7.039], [1.366, 6.71, 5.293], [6.649, 4.887, 12.445], [6.586, 2.951, 16.362], [1.807, 9.723, 23.885], [1.808, 6.225, 23.889], [6.607, 6.394, 16.508], [3.964, 4.498, 19.755], [1.805, 2.723, 23.886], [6.412, 9.776, 18.275], [10.39, 7.506, 18.07], [4.035, 0.91, 19.829], [4.118, 7.344, 15.213], [2.894, 9.839, 19.653], [5.319, 6.26, 20.207], [5.219, 1.058, 18.174], [4.212, 4.475, 21.876], [0.861, 3.08, 13.712], [9.462, 4.481, 21.875], [2.958, 7.974, 23.461], [5.457, 9.703, 20.129], [10.128, 9.734, 20.129], [9.465, 7.973, 21.876], [2.802, 6.226, 20.176], [2.954, 0.974, 23.458], [6.733, 0.976, 22.072], [7.525, 4.559, 15.896], [0.372, 9.723, 22.356], [5.623, 6.225, 22.36], [3.786, 7.999, 19.682], [1.41, 6.238, 18.642], [9.459, 0.98, 21.873], [1.487, 4.475, 22.071], [9.498, 9.727, 23.824], [9.496, 2.728, 23.825], [5.187, 7.839, 18.107], [9.5, 6.225, 23.831], [0.13, 6.211, 20.28], [6.75, 5.055, 14.051], [9.384, 7.874, 19.703], [9.22, 4.49, 19.743], [6.737, 4.476, 22.07], [2.87, 2.556, 19.617], [0.126, 2.806, 20.227], [2.615, 7.675, 18.092], [4.208, 0.975, 21.875], [7.059, 6.225, 23.889], [4.249, 9.726, 23.833], [8.101, 2.778, 19.765], [6.536, 2.727, 18.454], [8.204, 0.976, 23.457], [0.142, 1.339, 18.119], [4.249, 6.222, 23.829], [8.208, 7.974, 23.46], [1.492, 7.974, 22.07], [2.955, 4.473, 23.46], [7.056, 2.727, 23.887], [6.739, 7.974, 22.071], [5.619, 2.726, 22.359], [7.058, 9.724, 23.886], [9.433, 1.096, 19.648], [2.644, 4.635, 18.176], [5.62, 9.724, 22.36], [5.404, 4.496, 18.353], [7.827, 0.669, 18.406], [0.369, 2.725, 22.356], [8.105, 6.155, 20.047], [8.206, 4.476, 23.459], [1.483, 0.974, 22.069], [1.298, 2.972, 18.408], [0.371, 6.226, 22.36], [5.368, 2.727, 20.22], [6.647, 6.263, 18.672], [4.214, 7.98, 21.878], [4.246, 2.724, 23.828], [0.077, 4.562, 18.256], [3.647, 8.361, 12.574], [1.576, 2.896, 16.386], [7.64, 0.677, 14.904], [1.956, 7.277, 9.722], [9.317, 3.766, 15.512], [6.187, 9.293, 16.279], [1.332, 9.695, 16.937], [7.654, 8.244, 18.732], [5.38, 7.715, 16.249], [0.967, 6.495, 14.017], [0.019, 1.044, 14.756], [7.882, 4.64, 17.987], [3.868, 4.388, 15.318], [0.231, 2.78, 15.338]]}, "structure_after_r2SCAN": {"cell_angstrom": [10.5, 10.5, 29.0], "elements": "O Si O Si O O O Si Si Si Si O O O O O O O Si O O O O O O O O Si Si O O O Si Si Si Si O O O O O Si O Si Si O O Si O O O Si Si Si O O Si O O O O O O O O O O Si Si O O Si O O O O Hf O Hf O Hf O O O O O O O Hf O O O O Hf O Hf Hf Hf Hf Hf O O O O O O O O Hf Hf O O O O O O O O Hf Hf O O Hf O Hf O O Hf O Hf O Hf O O Hf O Hf O Hf Hf O Hf O O O Rb O Rb Rb O O Rb O Ge Rb O O Rb Ge", "tags": "111000110111011110001100110111010010110011110001111000000001000001000001122112111111121221121221221122221211112111222112122222222112112122121122111111111111111", "positions_angstrom": [[8.18, 4.747, 11.913], [2.95, 1.57, 11.679], [6.445, 2.369, 9.84], [8.991, 2.382, 6.214], [5.299, 9.043, 7.113], [9.316, 6.219, 5.128], [2.096, 1.028, 13.007], [8.702, 0.685, 11.421], [4.609, 7.704, 7.696], [1.964, 4.557, 11.298], [6.025, 2.121, 11.394], [1.542, 9.466, 8.566], [9.418, 9.768, 7.475], [10.01, 1.411, 12.06], [6.915, 5.538, 9.404], [2.699, 5.774, 11.969], [4.334, 5.105, 9.462], [3.86, 3.095, 8.001], [1.38, 1.75, 6.573], [6.755, 5.609, 5.12], [2.64, 3.138, 11.732], [4.908, 7.539, 9.332], [10.026, 8.776, 5.127], [5.055, 3.831, 5.861], [5.894, 3.529, 12.167], [8.671, 1.029, 9.841], [8.08, 2.36, 7.568], [5.506, 6.09, 9.928], [9.503, 5.475, 11.328], [9.411, 7.0, 11.886], [10.437, 7.407, 7.326], [7.269, 1.244, 12.05], [5.292, 5.45, 5.794], [2.692, 6.386, 6.145], [2.299, 0.259, 8.913], [8.342, 5.941, 8.754], [5.786, 6.1, 11.557], [9.531, 5.472, 9.7], [0.071, 2.704, 6.486], [8.96, 0.892, 5.509], [1.951, 4.395, 9.638], [0.58, 1.596, 13.256], [0.358, 4.705, 11.687], [9.981, 8.518, 11.485], [9.948, 10.167, 5.977], [8.339, 5.241, 7.313], [8.464, 3.611, 5.295], [7.491, 1.551, 8.848], [8.777, 9.618, 11.811], [0.835, 8.737, 12.24], [4.597, 1.357, 11.723], [4.161, 2.634, 6.479], [5.199, 0.071, 7.628], [8.218, 5.172, 5.694], [0.951, 0.298, 5.975], [2.693, 2.35, 5.807], [10.4, 7.28, 5.695], [2.547, 5.174, 7.238], [3.906, 0.121, 8.606], [10.074, 8.534, 9.86], [8.208, 7.57, 8.594], [5.4, 6.366, 7.161], [3.919, 6.022, 5.111], [6.625, 0.3, 8.336], [1.715, 1.569, 8.136], [2.336, 0.724, 10.494], [4.995, 1.237, 6.502], [9.597, 8.398, 8.325], [3.162, 4.442, 8.566], [3.12, 7.67, 7.039], [1.366, 6.71, 5.293], [6.638, 4.96, 12.41], [6.183, 3.233, 16.297], [1.279, 10.024, 23.801], [1.28, 6.526, 23.805], [6.252, 6.639, 16.42], [3.493, 4.792, 19.662], [1.277, 3.023, 23.801], [5.914, 10.054, 18.164], [9.913, 7.794, 17.992], [3.541, 1.189, 19.736], [3.797, 7.51, 15.05], [2.41, 10.121, 19.543], [4.828, 6.566, 20.109], [4.726, 1.34, 18.075], [3.684, 4.776, 21.791], [0.694, 3.185, 13.712], [8.933, 4.781, 21.79], [2.43, 8.274, 23.376], [4.957, 9.981, 20.026], [9.638, 10.039, 20.04], [8.937, 8.273, 21.792], [2.309, 6.53, 20.105], [2.426, 1.274, 23.374], [6.204, 1.276, 21.988], [7.251, 4.762, 15.878], [-0.156, 10.024, 22.272], [5.094, 6.525, 22.276], [3.321, 8.276, 19.574], [0.938, 6.526, 18.569], [8.93, 1.28, 21.789], [0.959, 4.776, 21.987], [8.97, 10.028, 23.74], [8.968, 3.028, 23.741], [4.734, 8.09, 17.979], [8.972, 6.525, 23.747], [-0.363, 6.505, 20.196], [6.634, 5.228, 13.997], [8.898, 8.176, 19.61], [8.746, 4.786, 19.659], [6.208, 4.777, 21.985], [2.387, 2.836, 19.542], [-0.364, 3.097, 20.14], [2.17, 7.932, 17.985], [3.68, 1.275, 21.791], [6.531, 6.525, 23.804], [3.721, 10.026, 23.749], [7.611, 3.072, 19.706], [6.061, 2.984, 18.391], [7.675, 1.276, 23.373], [-0.413, 1.68, 17.988], [3.721, 6.523, 23.744], [7.68, 8.275, 23.375], [0.964, 8.275, 21.985], [2.426, 4.773, 23.375], [6.528, 3.027, 23.802], [6.211, 8.274, 21.987], [5.09, 3.027, 22.275], [6.53, 10.024, 23.802], [8.935, 1.394, 19.549], [2.172, 4.923, 18.111], [5.092, 10.024, 22.276], [4.955, 4.776, 18.285], [7.316, 0.962, 18.34], [-0.159, 3.026, 22.272], [7.622, 6.453, 19.963], [7.678, 4.776, 23.375], [0.955, 1.275, 21.984], [0.826, 3.262, 18.335], [-0.157, 6.526, 22.275], [4.875, 3.01, 20.136], [6.186, 6.546, 18.581], [3.686, 8.281, 21.794], [3.718, 3.025, 23.744], [-0.386, 4.853, 18.162], [3.745, 8.457, 12.385], [1.257, 3.068, 16.363], [7.371, 0.95, 14.932], [1.942, 7.276, 9.703], [8.964, 3.763, 15.485], [5.763, 9.545, 16.173], [0.888, 9.986, 16.897], [7.178, 8.556, 18.652], [5.011, 7.936, 16.124], [1.096, 6.73, 14.01], [-0.169, 1.134, 14.694], [7.456, 4.915, 17.939], [3.622, 4.394, 15.013], [-0.061, 2.875, 15.287]]}, "run_times": ["melt and quench of 2 cells with the learned potential PET-MAD, 64 runs (159 atoms): 2,054 to 6,371 s each on 4 vCPUs (AMD EPYC, Intel Xeon).", "r²SCAN relaxation, 125 runs (159 atoms): 105 to 773 s each on 16 vCPUs (AMD EPYC, Intel Xeon).", "HSE06 single point, 4 runs (159 atoms): 440 to 1,208 s each on 16 vCPUs (AMD EPYC, Intel Xeon)."]}